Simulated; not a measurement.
{"formula": "Sr2SnGeTe4", "space_group": "P2/m", "property": "surface energy and band edges", "of": {"face": "(0 0 1)", "termination": "half a plane of SnGe, with 2 Te at 1.73 Å beneath it as cut"}, "method": {"name": "r²SCAN+rVV10 on a slab, with HSE06 for the band edges that are marked so", "program": "dft", "known_error": "In our tests on ten faces, ionisation energies were on average 0.4 eV off in HSE06 and 0.8 in r²SCAN, and up to 1.1 and 1.7 too low (MgO), and seven faces' affinities 0.3 and 0.4 eV off on average, and up to 0.9 and 1.2; the surface energy is untested."}, "notes": ["The cut leaves half of one plane on each side, and a face that ends in a whole plane can have very different values.", "The cut breaks 8.4 Ge–Te (3.09 to 3.10 Å) and 8.4 Sn–Te (3.17 to 3.18 Å) bonds per nm², for the two new faces together.", "The slab is bare and stoichiometric. A learned potential (PET-OMat) chose its cut and starting positions, from which r²SCAN+rVV10 relaxed it, with its middle held. A reconstruction may have been missed.", "The remaining notes are on the crystal's structure and ground state.", "The gap in r²SCAN+rVV10 is typically 20 to 30% too narrow, by our tests.", "With spin–orbit coupling a gap in r²SCAN+rVV10 is usually too narrow, so it needn't be nearer the real one than the gap without."], "structure": {"cell": {"a": 7.858, "b": 4.532, "c": 7.94, "beta": 109.21}, "sites": [["Sr", "1a", 0, 0, 0], ["Sr", "1e", 0.5, 0.5, 0], ["Sn", "1f", 0, 0.5, 0.5], ["Ge", "1g", 0.5, 0, 0.5], ["Te", "2m", 0.2525, 0, 0.7331], ["Te", "2n", 0.2655, 0.5, 0.2727]], "relaxed_in": "r²SCAN+rVV10", "starting_structure": "a calculated one from the Alexandria database", "slab": {"atoms": 48, "thickness_A": 22.5, "surface_cell": {"a": 7.86, "b": 9.06, "gamma": 90.0}}}, "values": {"surface_energy_J_per_m2": 0.34, "ionisation_energy_eV": 4.74, "electron_affinity_eV": 3.32, "ionisation_energy_hse06_eV": 4.86, "electron_affinity_hse06_eV": 3.17, "gap_at_face_eV": 1.42, "tensile_surface_stress_averaged_over_directions_N_per_m": 0.0, "outer_atoms_move_out_from_slab_middle_A": {"Ge": -0.57, "Sn": -0.3}}, "ground_state": {"method": "r²SCAN+rVV10", "program": "dft", "energy_above_hull_meV_per_atom": 102, "magnetic_order": "none"}, "notes_on_the_results": {"notes": ["The values leave out spin–orbit coupling, which takes the crystal's gap from 1.42 to 1.29 eV, and can move both band edges."]}, "run_times": {"this_property": ["The learned potential PET-OMat, first guess at the structure, which DFT may not use (8 atoms): 9 s on 4 vCPUs (Intel Xeon).", "The learned potential PET-OMat, screening and relaxations of candidate slabs, 3 runs (at most 128 atoms): from 48 s (1 face) to 3.2 min (14 faces) on 16 vCPUs (AMD EPYC), summing to 5.0 min.", "r²SCAN+rVV10 relaxation in a fixed cell, 6 runs (cell with vacuum): from 12 s (16 atoms, 8 k-points, 4 steps) to 74 s (48 atoms, 6 k-points, 5 steps) on 16 vCPUs (Intel Xeon), summing to 4.5 min.", "r²SCAN+rVV10 single point, 8 runs (cell with vacuum): from 16 s (24 atoms, 15 k-points) to 66 s (48 atoms, 9 k-points) on 16 vCPUs (Intel Xeon), summing to 4.4 min.", "r²SCAN+rVV10 single point, 5 runs: from 16 s (8 atoms, 60 k-points) to 51 s (16 atoms, 15 k-points, cell with vacuum) on 4 vCPUs (Intel Xeon), summing to 2.3 min.", "r²SCAN+rVV10 single point with band energies, 3 runs (cell with vacuum): from 58 s (24 atoms, 15 k-points, bands at 18 k-points) to 2.4 min (48 atoms, 9 k-points, bands at 14 k-points) on 16 vCPUs (Intel Xeon), summing to 4.9 min.", "r²SCAN+rVV10 single point with band energies, 2 runs (8 atoms, bands at 1 k-point): 14 s (45 k-points) and 16 s (54 k-points) on 4 vCPUs (Intel Xeon).", "HSE06 single point with band energies (8 atoms, 54 k-points, bands at 4 k-points): 31 s on 16 vCPUs (Intel Xeon).", "HSE06 single point, 3 runs (cell with vacuum): from 35 s (16 atoms, 6 k-points) to 90 s (32 atoms, 4 k-points) on 16 vCPUs (Intel Xeon), summing to 3.2 min.", "Together these used 6.2 vCPU-hours.", "These runs were for 3 cuts of its faces together."]}}